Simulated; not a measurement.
{"formula": "SrCrO4", "space_group": "P2_1/c", "property": "effective masses", "method": {"name": "r²SCAN without spin–orbit coupling or phonons, as the bare bands' conductivity masses, averaged over each edge's carriers at 300 K", "program": "The DFT code and BoltzTraP2 26.3.1"}, "notes": ["A carrier's mass is the harmonic mean over directions.", "The distance to the next band is the least at one k-point, among the states within 0.1 eV of the edge.", "Coordinates of k are in the reciprocal axes of the conventional cell.", "The remaining notes are on the crystal's structure and ground state.", "In a chromate or an alkali metal's vanadate, the gap in r²SCAN can be too wide, as four were by 15 to 23% in our tests."], "caution": "Some of these results are doubtful; see the notes after them.", "values": {"electron_mass_mₑ": 9.6, "electron_masses_by_direction_mₑ": {"at 2° from c": 7.4, "along b": 9.5, "at 2° from the normal to the bc plane": 14}, "electron_density_of_states_mass_mₑ": 21, "effective_density_of_conduction_states_at_300_K_per_cm3": 2.4e+21, "conduction_bottom_at": "near k = (0.23, 0.17, −0.13)", "distance_to_the_next_conduction_band_eV": 0.0, "hole_mass_mₑ": 6.9, "hole_masses_by_direction_mₑ": {"at 9° from the normal to the bc plane": 5.3, "along b": 5.7, "at 9° from c": 15}, "hole_density_of_states_mass_mₑ": 6.4, "effective_density_of_valence_states_at_300_K_per_cm3": 4.1e+20, "valence_top_at": "zone-boundary point k = (0.5, 0, 0)", "distance_to_the_next_valence_band_eV": 0.0}, "structure": {"cell": {"a": 7.089, "b": 7.392, "c": 8.595, "beta": 130.28}, "sites": [["Sr", "4e", 0.1708, 0.1578, 0.3978], ["Cr", "4e", 0.3121, 0.6652, 0.6149], ["O", "4e", 0.1201, 0.6617, 0.0003], ["O", "4e", 0.2004, -0.0046, 0.9436], ["O", "4e", 0.4069, 0.2202, 0.7853], ["O", "4e", 0.3301, 0.602, 0.8063]], "relaxed_in": "r²SCAN", "starting_structure": "a calculated one from the Open Quantum Materials Database"}, "ground_state": {"method": "r²SCAN", "program": "dft", "energy_above_hull_meV_per_atom": 0, "magnetic_order": "none"}, "notes_on_the_results": {"notes": ["HSE06 puts the conduction bottom near k = (0.43, 0.19, −0.17), so the electrons' masses may differ from these.", "The remaining notes are on the crystal's structure and ground state.", "The crystal's relaxation moved far from the starting structure."], "on_the_method": {"known_error": "We have no test on bands as narrow as its electrons' and holes', whose masses depend strongly on the functional, and whose real carriers often hop as small polarons."}}, "run_times": {"this_property": ["r²SCAN single point with band energies, 5 runs (24 atoms, 36 k-points): from 6 s (bands at 52 k-points) to 55 s (bands at 260 k-points) on 16 vCPUs, summing to 3.1 min.", "r²SCAN single point with band energies (24 atoms, 36 k-points, bands at 1 k-point): 28 s on 4 vCPUs (Intel Xeon).", "BoltzTraP2, band interpolation and Boltzmann transport (24 atoms, 16 bands, 562 irreducible k-points): 9 s on 4 vCPUs (AMD EPYC).", "Together these used 52 vCPU-minutes."]}}